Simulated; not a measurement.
{"material": "amorphous Al₇₉La₁₄B₇ oxynitride with 10% N", "nominal_atomic_percent": {"Al": 32.53, "B": 2.88, "La": 5.76, "N": 5.88, "O": 52.94}, "how_its_cells_were_made": "The learned potential PET-MAD-S 1.6 cooled 6 melts of about 102 atoms (starting temperature 3200 to 3700 K) at 89 to 100 K/ps, with its pressure corrected to DFT's, to 45% of their starting temperature, and then to 300 K in a few ps. VASP, in r²SCAN+rVV10 without spin, then relaxed each glass's atoms and volume at 0 K. Springs kept the hot anions from pairing. So fast a quench leaves more disorder than a real glass has, and the composition may really crystallise or unmix.", "cell": "Number 5 of 6. One cell's values scatter about the glass's.", "atoms_in_the_cell": {"Al": 34, "B": 3, "La": 5, "N": 6, "O": 54}, "structure": {"method": "A learned potential's quench, last relaxed in r²SCAN+rVV10 by our DFT code.", "cubic_cell_side_angstrom": 10.544, "positions_angstrom": {"Al": [[0.87, 5.16, 3.92], [1.22, 4.25, 6.66], [1.03, 0.95, 6.76], [0.95, 4.3, 0.86], [5.47, 8.04, 4.68], [4.08, 4.03, 1.45], [0.53, 2.68, 8.82], [2.69, 5.06, 9.32], [0.93, 9.48, 4.05], [4.21, 9.71, 2.25], [9.5, 0.72, 4.42], [1.55, 8.72, 0.97], [4.48, 3.91, 6.95], [2.62, 6.95, 5.55], [3.5, 4.1, 4.4], [6.32, 5.04, 5.09], [3.49, 1.11, 7.99], [7.5, 4.93, 7.81], [8.74, 9.77, 7.24], [3.33, 8.9, 9.54], [0.05, 6.78, 1.9], [3.4, 10.06, 5.09], [6.17, 6.43, 2.18], [3.32, 6.72, 2.65], [7.03, 3.98, 0.5], [9.43, 1.82, 0.25], [5.12, 6.67, 7.73], [9.74, 9.93, 1.88], [6.44, 1.56, 1.46], [10.17, 6.62, 7.11], [7.67, 1.82, 8.52], [9.16, 3.57, 6.17], [8.35, 8.62, 4.76], [10.37, 9.86, 9.3]], "B": [[7.66, 7.51, 6.84], [7.24, 8.84, 2.06], [1.19, 7.52, 9.25]], "La": [[8.81, 3.65, 3.13], [1.77, 1.67, 2.21], [6.44, 1.38, 5.37], [8.44, 6.87, 10.15], [6.31, 9.67, 9.77]], "N": [[6.72, 7.87, 1.16], [2.65, 5.75, 4.09], [9.05, 7.94, 6.47], [7.12, 6.9, 7.99], [2.68, 4.2, 0.36], [1.4, 8.91, 9.62]], "O": [[9.76, 9.16, 3.7], [1.32, 4.27, 8.46], [7.35, 5.2, 1.72], [5.94, 5.09, 6.83], [3.46, 3.19, 2.92], [7.65, 3.11, 7.29], [10.41, 10.39, 7.57], [7.08, 8.66, 3.46], [9.86, 1.14, 2.7], [6.86, 1.87, 3.18], [2.16, 8.64, 5.0], [3.31, 9.1, 0.83], [8.37, 10.29, 5.42], [1.81, 1.48, 8.48], [3.25, 0.16, 3.43], [0.15, 4.25, 5.2], [1.8, 7.17, 1.86], [5.11, 3.74, 5.03], [4.72, 2.27, 7.5], [9.35, 2.05, 9.05], [10.17, 0.23, 0.29], [0.41, 2.76, 0.19], [10.54, 7.07, 8.77], [4.65, 7.92, 8.91], [2.27, 6.75, 9.49], [10.17, 6.28, 3.47], [5.37, 0.16, 1.44], [6.88, 7.92, 5.76], [0.77, 3.9, 2.62], [5.94, 6.32, 3.97], [7.95, 4.57, 5.06], [7.97, 9.93, 1.61], [8.74, 9.18, 9.06], [5.09, 9.77, 5.19], [1.27, 6.23, 6.48], [7.35, 0.33, 7.64], [4.54, 5.74, 1.8], [4.07, 10.43, 9.04], [10.13, 8.26, 1.1], [5.55, 3.16, 0.99], [0.65, 0.46, 4.98], [7.35, 4.68, 9.54], [10.28, 5.54, 0.71], [1.12, 9.84, 2.3], [9.28, 5.08, 7.31], [4.3, 8.14, 3.17], [4.29, 7.18, 6.1], [8.87, 2.21, 5.05], [0.22, 2.62, 6.95], [2.84, 3.8, 6.05], [6.92, 1.37, 10.09], [2.79, 0.48, 6.43], [8.2, 2.76, 1.05], [4.04, 5.16, 8.21]]}}, "density": {"method": "The volume that VASP's r²SCAN+rVV10 gave after the learned potential's quench.", "known_error": "It was 4% from the measured density (root mean square) in 45 oxide glasses and dense films.", "g_per_cm3": 3.67}, "thermal_conductivity": {"method": "Calculated by the harmonic theory of Allen and Feldman, in r²SCAN+rVV10 without spin, by our plane-wave PAW DFT code. That relaxed the cell's atoms again at its volume, to 0.003 eV/Å, and found its force constants by perturbation theory, at 500 eV and Γ. They were interpolated to 4×4×4 wavevectors, with the long-ranged forces of the Born charges. A mode's diffusivity sums its couplings to the others by the heat flux, and we gave that sum's delta function a Gaussian's standard deviation of 1.4 meV, which is four spacings of the lower half of the modes. The modes have Bose–Einstein statistics, and the structure is frozen at every temperature. Anharmonicity, the long free paths of sound waves, any electrons' heat and a film's interfaces are left out.", "known_error": "It usually reads low, and it failed its check on films. For about 55 bulk oxide glasses at room temperature, it gave a median 0.8 of the measured value, and 0.65 to 1.1 for eight in ten. About a quarter of those were measured as diffusivities, which we multiplied by our own heat capacities. For 19 oxide and nitride films the median was 0.8 too, but that range was 0.5 to 1.6, and it predicted the changes between one laboratory's films no better than assuming none. In–Zn and In–Ga–Zn oxides read 0.45 to 0.75, and no oxide of Hf or Zr could be checked. Other temperatures are nearly unchecked, and the cold values can be much lower still, as Si₃N₄'s was at 100 K.", "at_300_k_w_per_m_k": 1.16, "along_x_y_and_z_at_300_k_w_per_m_k": [1.18, 1.08, 1.23], "by_temperature_w_per_m_k": {"100 K": 0.442, "150 K": 0.703, "200 K": 0.905, "250 K": 1.05, "300 K": 1.16, "400 K": 1.3, "500 K": 1.38, "600 K": 1.43}}, "dielectric_response": {"method": "Perturbation theory in r²SCAN+rVV10 by our DFT code, on a shifted 2×2×2 mesh, with the ions' part from the harmonic modes at Γ. One soft mode can dominate that part in a cell.", "known_error": "These weren't themselves checked against measurements. In 356 oxide cells both constants were a median 2% above those of a method in VASP, whose static constant erred by about 25% against measured oxides. That one was 1.6 to 1.8 times too high for five of nine films with much La or Zr, and only 0.4 to 0.6 of the four highest measured constants, those of Nb₂O₅, SrTa₂O₆, LaLuO₃ and a bismuth borate.", "electronic_dielectric_constant": 3.14, "static_dielectric_constant": 10.4, "mean_born_charges_e": {"Al": 2.75, "B": 1.86, "La": 3.93, "N": -2.15, "O": -1.96}}, "run_times": ["r²SCAN+rVV10 relaxation, perturbation theory with a field and Allen–Feldman sums in our DFT code (102 atoms): 394 s on 16 vCPUs (AMD EPYC)."]}